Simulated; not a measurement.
{"formula": "C10H7F3O3", "space_group": "P-1", "property": "refractive index and optical absorption", "method": {"name": "r²SCAN+rVV10 by independent particles, moved to HSE06's gap, without excitons, local fields, phonons or spin–orbit coupling", "program": "dft", "known_error": "In our tests on three crystals of molecules or rare-gas atoms the refractive index was 6 to 9% too high, partly because their relaxed cells are denser than the measured ones."}, "notes": ["Local fields, which are strong in a molecule or a molecular ion, would lower the index most along its bonds, and can halve the birefringence, though they hardly changed a carbonate's.", "The onsets rest on HSE06's gap, which is too narrow in such crystals, and leave out excitons, which lower a real edge and so take back much of that error, or reverse it. In our two tests, that gap lay 0.3 and 0.4 eV above the measured edge of absorption.", "Coordinates of k are in the reciprocal axes of the conventional cell.", "The remaining notes are on the crystal's structure and ground state.", "In a crystal of molecules, the gap in r²SCAN+rVV10 was typically 35 to 45% narrower than by G₀W₀ in our tests."], "values": {"refractive_index_at_long_wavelengths": 1.69, "electronic_permittivity": 2.87, "refractive_index_at_589_nm": 1.74, "refractive_index_at_589_nm_by_polarisation": {"at 30° from b": 1.5, "at 42° from c": 1.79, "at 40° from a": 1.91}, "birefringence_at_long_wavelengths": 0.349, "birefringence_at_589_nm": 0.411, "abbe_number": 19, "onset_of_direct_absorption_at_1_per_μm_eV": 3.85, "onset_above_band_gap_eV": 0.09, "onset_of_direct_absorption_at_10_per_μm_eV": 3.95, "direct_absorption_at_589_nm_per_μm": 0, "efficiency_of_an_ideal_solar_cell_0.5_μm_thick_by_direct_absorption_percent": 0.2}, "structure": {"cell": {"a": 5.859, "b": 8.455, "c": 10.071, "alpha": 66.24, "beta": 78.2, "gamma": 78.21}, "sites": [["C", "2i", 0.0389, 0.2193, 0.3131], ["C", "2i", 0.0818, 0.2116, 0.8215], ["C", "2i", 0.0701, 0.2056, 0.0648], ["C", "2i", 0.1623, 0.7096, 0.9402], ["C", "2i", 0.1494, 0.7035, 0.1812], ["C", "2i", 0.1901, 0.1669, 0.9436], ["C", "2i", 0.1818, 0.1604, 0.1945], ["C", "2i", 0.2219, 0.773, 0.6859], ["C", "2i", 0.2721, 0.6638, 0.0628], ["C", "2i", 0.3695, 0.681, 0.5855], ["H", "2i", 0.0772, 0.3506, 0.2884], ["H", "2i", 0.0933, 0.1339, 0.4192], ["H", "2i", 0.1744, 0.1804, 0.7288], ["H", "2i", 0.2364, 0.6695, 0.276], ["H", "2i", 0.369, 0.1011, 0.9476], ["H", "2i", 0.4252, 0.9337, 0.675], ["H", "2i", 0.4526, 0.601, 0.0637], ["O", "2i", 0.2778, 0.9399, 0.6384], ["O", "2i", 0.2906, 0.6674, 0.8266], ["O", "2i", 0.3835, 0.0847, 0.2059], ["F", "2i", 0.3152, 0.7663, 0.449], ["F", "2i", 0.331, 0.5154, 0.6297], ["F", "2i", 0.3995, 0.3203, 0.4202]], "relaxed_in": "r²SCAN+rVV10", "starting_structure": "a measured one from the Crystallography Open Database"}, "ground_state": {"method": "r²SCAN+rVV10", "program": "dft", "energy_above_hull_meV_per_atom": 261, "magnetic_order": "none"}, "notes_on_the_results": {"notes": ["Every transition is moved up by 0.82 eV, which makes the least direct gap 3.77 eV, as in HSE06. That is also its band gap.", "The transition across r²SCAN+rVV10's least direct gap, at the zone-boundary point k = (0.5, 0.5, 0.5), is forbidden or nearly so: its Kane energy 2|p|²/m is under 0.01 eV. The first transition at that point whose mean Kane energy is 1 eV or more lies 0.96 eV higher.", "Some polarisation reaches 1 per μm at 3.82 eV, and each has done so by 5.37 eV. But they don't all reach it at once until 5.69 eV.", "Up to 11 eV, the mean ε₂, smoothed by 0.1 eV, has 5 peaks, of which the lowest in energy and the most prominent are 2.0 at 4.1 eV, 2.6 at 4.8 eV, 1.6 at 5.9 eV and 2.8 at 6.6 eV."]}, "run_times": {"this_property": ["HSE06 single point with band energies (46 atoms, 24 k-points, bands at 5 k-points): 19 s on 32 vCPUs (AMD EPYC).", "r²SCAN+rVV10 single point with independent-particle optics (46 atoms, 45 k-points, 195 bands, k·p interpolation between the k-points): 41 s on 16 vCPUs (AMD EPYC).", "r²SCAN+rVV10 single point with independent-particle optics (46 atoms, 45 k-points, 1 k-point for the optics, 64 empty bands): 30 s on 16 vCPUs (AMD EPYC).", "Together these used 29 vCPU-minutes."]}}